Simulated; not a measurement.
{"formula": "CrPt6Ag", "space_group": "P4/mmm", "property": "altermagnetism and spin splitting", "method": {"name": "r²SCAN", "program": "dft", "known_error": "Its classing of a given order agreed with a second analysis for all 137 antiferromagnets in our tests, so it is as sure as the calculated order and structure."}, "notes": ["In the calculated order, spins are parallel out to 5.56 Å, and opposed in 1/3 of the Cr–Cr pairs at 7.86 Å and in half at 8.79 Å. The real crystal's pattern can be another.", "The values leave out spin–orbit coupling.", "The remaining notes are on the crystal's structure and ground state.", "r²SCAN puts the magnetic metals Cr, Fe and Co too low in energy beside many of their compounds, so one that has been made can seem unstable, most of all where that element is among its competing phases.", "r²SCAN can give a metal moments that are too large, or that the real one lacks, and can choose the wrong order."], "structure": {"cell": {"a": 3.934, "c": 7.855}, "sites": [["Cr", "1a", 0, 0, 0], ["Pt", "1c", 0.5, 0.5, 0], ["Pt", "1d", 0.5, 0.5, 0.5], ["Pt", "4i", 0, 0.5, 0.2405], ["Ag", "1b", 0, 0, 0.5]], "relaxed_in": "r²SCAN", "starting_structure": "a calculated one from the Alexandria database"}, "values": {"is_altermagnet": false, "largest_spin_moment_within_a_sphere_μB": 2.92}, "ground_state": {"method": "r²SCAN", "program": "dft", "energy_above_hull_meV_per_atom": 22, "magnetic_order": "antiferromagnetic"}, "notes_on_the_results": {"notes": ["It isn't an altermagnet, since a translation takes one spin's atoms to the other's, which makes the two spins' bands the same at every k-point. None of the orders that were searched is one."]}}